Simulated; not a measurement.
{"formula": "CaB4Se7", "space_group": "Pmn2_1", "property": "electric field gradients and quadrupole couplings", "method": {"name": "r²SCAN", "program": "dft", "known_error": "In our tests on 74 crystals, 83 quadrupole couplings of various elements lay typically 10% from the measured ones, and within 25% four times in five, though small ones can be far off."}, "notes": ["The gradients are for atoms at rest. Vzz is the tensor's principal value of largest size. A coupling is the size of eQVzz/h, for the isotope's tabulated quadrupole moment Q (Stone, IAEA, INDC(NDS)-0833, 2021). A site's number counts its element's sites in the structure's order.", "The remaining notes are on the crystal's structure and ground state.", "The gap in r²SCAN is typically 20 to 30% too narrow, by our tests."], "caution": "Some of these results are doubtful; see the notes after them.", "values": {"sites": {"Ca": {"Vzz_1e21_V_per_m2": -1.29, "asymmetry": 0.66, "isotope": "43Ca", "quadrupole_coupling_size_MHz": 1.27, "highest_NQR_line_MHz": 0.26}, "B1": {"Vzz_1e21_V_per_m2": 0.36, "asymmetry": 0.43, "Vzz_axis": "towards a neighbouring Se", "isotope": "11B", "quadrupole_coupling_size_MHz": 0.356, "highest_NQR_line_MHz": 0.183}, "B2": {"Vzz_1e21_V_per_m2": 0.58, "asymmetry": 0.97, "isotope": "11B", "quadrupole_coupling_size_MHz": 0.57, "highest_NQR_line_MHz": 0.327}, "Se1": {"Vzz_1e21_V_per_m2": -32.2, "asymmetry": 0.79}, "Se2": {"Vzz_1e21_V_per_m2": -28.8, "asymmetry": 0.86}, "Se3": {"Vzz_1e21_V_per_m2": -28.1, "asymmetry": 0.86}, "Se4": {"Vzz_1e21_V_per_m2": -28.5, "asymmetry": 0.1}}}, "structure": {"cell": {"a": 14.023, "b": 5.832, "c": 5.645}, "sites": [["Ca", "2a", 0, 0.1398, 0], ["B", "4b", 0.1236, 0.6678, 0.314], ["B", "4b", 0.2481, 0.1718, 0.3305], ["Se", "2a", 0, 0.8234, 0.4359], ["Se", "4b", 0.1235, 0.7125, -0.0484], ["Se", "4b", 0.1229, 0.3299, 0.414], ["Se", "4b", 0.2434, 0.8333, 0.4508]], "relaxed_in": "r²SCAN", "starting_structure": "a guess, made by putting other elements into a known structure and scaling its cell"}, "ground_state": {"method": "r²SCAN", "program": "dft", "energy_above_hull_meV_per_atom": 83, "magnetic_order": "none"}, "notes_on_the_results": {"notes": ["By Löwdin's projections, B1's p orbital along the axis of Vzz holds 0.77 electrons, and the two across it 0.81 each on average; B2's p orbital along the axis of Vzz holds 0.75 electrons, and the two across it 0.81 each on average. These counts move charge from anions to cations, so they compare only between sites with like neighbours, and to about 0.03 electron. In our tests an imbalance of under 0.2 electron followed the gradient poorly.", "Where the asymmetry is near 1, Vzz's sign and axis say little.", "The remaining notes are on the crystal's structure and ground state.", "The crystal's relaxation moved far from the starting structure."]}, "run_times": {"this_property": ["r²SCAN single point with electric field gradients (24 atoms, 80 k-points): 54 s on 4 vCPUs (AMD EPYC).", "r²SCAN single point (24 atoms, 80 k-points): 83 s on 4 vCPUs (AMD EPYC).", "Together these used 9.1 vCPU-minutes."]}}